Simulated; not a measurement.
{"formula": "SrGa2O4", "space_group": "P2_1/c", "property": "relaxed structure and ground state", "method": {"name": "r²SCAN0", "program": "dft", "in_general": "The crystal is relaxed with density functional theory in a plane-wave PAW code, using r²SCAN0, a hybrid of r²SCAN with a quarter of exact exchange, with spin. DFT starts from a learned potential's guess (PET-MAD or PET-OMat) where that lies near the starting structure, and from the starting structure too where the guess goes far. A few collinear magnetic orders are tried wherever a moment survives, and the relaxation keeps the starting symmetry unless such an order lowers it. All this is at 0 K, for perfectly ordered crystals, without zero-point energy, spin–orbit coupling, a Hubbard U or long-range dispersion forces. Here r²SCAN relaxes each crystal first and searches its magnetic orders. r²SCAN0 then relaxes it again on a coarser k-mesh, and its energy is corrected to the usual mesh by the change that r²SCAN shows between the two. In HSE06, where we tested it, that leaves an error of about 2 meV per atom in an insulator, and up to 20 in a metal. Where both functionals give a crystal no moments and a gap of over 0.15 eV, and r²SCAN shows that the coarser mesh displaces its structure, that is corrected in the same way."}, "values": {"volume_Å3_per_atom": 14.16, "density_g_per_cm3": 4.88, "formation_energy_eV_per_atom": -2.504, "band_gap_eV": 6.13, "least_direct_gap_eV": 6.13, "magnetic_order": "none"}, "structure": {"cell": {"a": 8.35, "b": 8.948, "c": 10.638, "beta": 94.04}, "sites": [["Sr", "4e", 0.0036, 0.2123, 0.3693], ["Sr", "4e", 0.4642, 0.7382, 0.1503], ["Ga", "4e", 0.1781, 0.056, 0.1401], ["Ga", "4e", 0.22, 0.5643, 0.3695], ["Ga", "4e", 0.2945, 0.1077, 0.6203], ["Ga", "4e", 0.3043, 0.595, 0.8901], ["O", "4e", 0.0207, 0.0102, 0.8214], ["O", "4e", 0.154, 0.2434, 0.0757], ["O", "4e", 0.2179, 0.5643, 0.0415], ["O", "4e", 0.2269, 0.749, 0.2932], ["O", "4e", 0.2594, 0.5846, 0.539], ["O", "4e", 0.2834, 0.0778, 0.2978], ["O", "4e", 0.3492, 0.0596, 0.7856], ["O", "4e", 0.4903, 0.1593, 0.5672]], "relaxed_in": "r²SCAN0", "starting_structure": "a calculated one from the Materials Project", "before_relaxation": {"space_group": "P2_1/c", "cell": {"a": 8.396, "b": 9.012, "c": 10.71, "beta": 94}, "sites": [["Sr", "4e", 0.0044, 0.2119, 0.3685], ["Sr", "4e", 0.4641, 0.7375, 0.1508], ["Ga", "4e", 0.1777, 0.056, 0.1397], ["Ga", "4e", 0.2207, 0.5647, 0.3697], ["Ga", "4e", 0.2938, 0.1075, 0.6202], ["Ga", "4e", 0.3044, 0.5945, 0.8899], ["O", "4e", 0.0214, 0.0114, 0.8202], ["O", "4e", 0.1514, 0.244, 0.0754], ["O", "4e", 0.2165, 0.5652, 0.0418], ["O", "4e", 0.2265, 0.7496, 0.2922], ["O", "4e", 0.2607, 0.5858, 0.5396], ["O", "4e", 0.2828, 0.0796, 0.2981], ["O", "4e", 0.3519, 0.0588, 0.7857], ["O", "4e", 0.49, 0.1609, 0.5663]]}}, "notes_on_the_results": {"notes": ["Relaxed SrGa₂O₄: space group P2_1/c, 56 atoms in the primitive cell, 14.16 Å³ per atom, 4.88 g/cm³", "Neighbours: Sr1 has 7 O at 2.48 to 3.06 Å [2 more O at 3.46 to 3.50 Å]. Sr2 has 8 O (6 at 2.45 to 2.77 and 2 at 3.14 to 3.21 Å) [2 more O at 3.68 to 3.78 Å]. Ga1, Ga2, Ga3 and Ga4 have 4 O at 1.82 to 1.85 Å [GaO₄ tetrahedron, angles 101 to 122°]. O1, O3, O4 and O6 have 2 Ga at 1.83 to 1.85 Å (112 to 130° apart) and 2 Sr at 2.51 to 2.84 Å. O2 has 2 Ga at 1.82 Å (122° apart) and 1 Sr at 2.48 Å. O5, O7 and O8 have 2 Ga at 1.82 to 1.84 Å (118 to 133° apart) and 2 Sr (1 at 2.45 to 2.56 and 1 at 3.06 to 3.21 Å). The shortest Ga–Ga distance is 3.05 Å, Sr–Ga 3.24 Å and Sr–Sr 3.90 Å.", "Formation energy: −2.504 eV per atom, from fcc Sr (space group Fm-3m, ferromagnetic in the lowest state that our search found in r²SCAN0, unlike the real metal), α-Ga (space group Cmce) and O₂ molecules.", "Magnetism: no moments.", "r²SCAN had relaxed the crystal to 14.35 Å³ per atom.", "Band gap (r²SCAN0): 6.13 eV, direct, at Γ. On this structure r²SCAN's gap is 3.95 eV, and direct."]}, "run_times": {"this_calculation": ["The learned potential PET-MAD, first guess at the structure, which DFT may not use (56 atoms): 24 s on 4 vCPUs (Intel Xeon).", "r²SCAN single point, 3 runs (56 atoms): from 17 s (12 k-points, spin-polarised) to 28 s (54 k-points) on 16 vCPUs (AMD EPYC), summing to 65 s.", "r²SCAN single point (56 atoms, 4 k-points): 37 s on 4 vCPUs (Intel Xeon).", "r²SCAN relaxation (56 atoms, 12 k-points, 4 steps): 18 s on 16 vCPUs (AMD EPYC).", "r²SCAN0 relaxation (56 atoms, 4 k-points, 5 steps): 43 s on 32 vCPUs (AMD EPYC).", "r²SCAN single point with band energies, 2 runs (56 atoms, 12 k-points): 26 s (bands at 5 k-points) and 99 s (bands at 59 k-points) on 16 vCPUs (AMD EPYC).", "r²SCAN0 single point (56 atoms, 8 k-points): 22 s on 32 vCPUs (AMD EPYC).", "Together these used 94 vCPU-minutes."]}}